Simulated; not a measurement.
{"formula": "Ba2In2O5", "space_group": "C2/c", "property": "elastic stiffness", "method": {"name": "r²SCAN, from the stresses under strains of about 1% with the atoms relaxed, at 0 K", "program": "dft", "known_error": "In our tests of r²SCAN on semiconductors and insulators without moments, the bulk modulus was typically 6% from the measured one (167 crystals), and the shear modulus 4%, mostly too high (57)."}, "notes": ["The constants are the independent ones, in Voigt's notation, with x along a and y in the plane of a and b.", "The first three moduli are a polycrystal's, as Hill's means of Reuss's and Voigt's bounds, and they give the sound speeds and the Debye temperature. The hydrostatic bulk modulus is a single crystal's, in the limit of zero pressure. The minimum conductivity is Cahill's estimate of what vibrations alone would carry in the same solid fully disordered, at high temperature, and isn't the crystal's.", "An elastically stable crystal can still have unstable vibrations.", "The remaining notes are on the crystal's structure and ground state.", "The gap of an oxide of Zn, Cd, In or tetravalent Sn in r²SCAN is often half the real one."], "caution": "The crystal's structure or ground state is in some doubt; see the notes after the results.", "values": {"bulk_modulus_GPa": 105, "shear_modulus_GPa": 49.3, "young_modulus_GPa": 128, "poisson_ratio": 0.3, "elastically_stable": true, "elastic_constants_GPa": {"C11": 197, "C12": 81.8, "C13": 66.7, "C22": 149, "C23": 73.2, "C33": 176, "C44": 45.6, "C55": 45.9, "C66": 61.8, "C15": -8.9, "C25": -5.8, "C35": -18.2, "C46": -8.9}, "density_g_per_cm3": 6.51, "hydrostatic_bulk_modulus_GPa": 104, "bulk_modulus_bounds_GPa": [104, 107], "shear_modulus_bounds_GPa": [48.0, 50.6], "universal_anisotropy_index": 0.32, "bulk_over_shear_modulus": 2.14, "young_moduli_along_x_y_z_GPa": [147, 101, 131], "linear_compressibilities_along_x_y_z_per_TPa": [2.46, 3.78, 3.41], "longitudinal_sound_speed_km_per_s": 5.13, "transverse_sound_speed_km_per_s": 2.75, "mean_sound_speed_km_per_s": 3.07, "debye_temperature_K": 359, "minimum_lattice_thermal_conductivity_W_per_m_K": 0.91}, "structure": {"cell": {"a": 10.415, "b": 5.986, "c": 10.404, "beta": 113.13}, "sites": [["Ba", "4c", 0.25, 0.25, 0], ["Ba", "4e", 0, 0.2306, 0.25], ["In", "8f", 0.1385, 0.2297, 0.6383], ["O", "4a", 0, 0, 0], ["O", "4d", 0.25, 0.25, 0.5], ["O", "4e", 0, 0.7479, 0.25], ["O", "8f", 0.2011, 0.445, 0.2052]], "relaxed_in": "r²SCAN", "starting_structure": "a calculated one from the Materials Project"}, "ground_state": {"method": "r²SCAN", "program": "dft", "energy_above_hull_meV_per_atom": 34, "magnetic_order": "none"}, "notes_on_the_results": {"notes": ["The remaining notes are on the crystal's structure and ground state.", "Another structure of this formula, one from the Materials Project in space group Ima2, lies 33 meV per atom below the crystal."]}, "run_times": {"this_property": ["r²SCAN relaxation in a fixed cell for the elastic constants, 9 runs (18 atoms, 64 k-points): from 11 s (4 steps) to 29 s (5 steps) on 16 vCPUs (AMD EPYC), summing to 2.5 min."]}}